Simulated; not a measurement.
{"formula": "Ba3Lu4O9", "space_group": "R3", "property": "point defect", "of": {"defect": "Zr on Lu's site", "site": ["Lu", "3a", 0, 0, 0.2987]}, "method": {"name": "r²SCAN supercell at one k-point, searched from several starting structures in PBEsol, corrected for its size, and set against HSE06's band edges", "program": "VASP 6.6.1, with our DFT code for the band edges and the permittivity, and pydefect 0.10.1 for the correction", "known_error": "Twenty donors' levels were 0.15 eV from measured ones on average, but the seven deeper than 0.1 eV were 0.4 off and the worst 1.4; formation energies were 0.5 eV off for Schottky and Frenkel pairs, nearly all in halides, and a like calculation of neutral oxygen vacancies was 0.8 eV off."}, "notes": ["Only the nearest neighbours are listed, so longer bonds may be left out. An element's sites are numbered in the order in which the structure lists them. HSE06 often makes so wide a gap too narrow, by a few tenths of an eV or, in the widest, by over 2 eV, so levels may lie further from one edge or both than is given, and one just inside the true gap may be missed. The edges' error also passes into the formation energies of charged states, and of those with a shallow or localised carrier.", "The remaining notes are on the crystal's structure and ground state.", "The gap in r²SCAN is typically 20 to 30% too narrow, by our tests."], "caution": "Some of these results are doubtful; see the notes after them.", "values": {"host_band_gap_eV": 5.0, "stable_charges": [1, 0], "further_charges_may_be_stable": true, "transition_levels": [{"charges": "+1/0", "above_valence_band_eV": null, "below_conduction_band_eV": null}], "formation_energy_with_fermi_level_at_valence_band_top_eV": {"+1": -3.68, "0": null}, "formation_energy_with_fermi_level_in_mid_gap_eV": -1.18, "growth_for_these_energies": {"favours_the_defect": "most", "chemical_potentials_from_elements_at_0_K_eV": {"Zr": -0.83, "Lu": -1.09}, "in_equilibrium_with": ["elemental Ba", "solid BaLu₂O₄ from the Materials Project", "solid Ba₄Zr₃O₁₀ from Alexandria"]}, "unpaired_electrons": {"+1": 0, "0": 1}}, "structure": {"cell": {"a": 5.999, "c": 24.866}, "sites": [["Ba", "3a", 0, 0, 0], ["Ba", "3a", 0, 0, 0.1617], ["Ba", "3a", 0, 0, 0.5829], ["Lu", "3a", 0, 0, 0.2987], ["Lu", "3a", 0, 0, 0.4233], ["Lu", "3a", 0, 0, 0.7373], ["Lu", "3a", 0, 0, 0.8623], ["O", "9b", 0.0009, 0.5412, 0.5808], ["O", "9b", 0.0137, 0.443, 0.0247], ["O", "9b", 0.1134, 0.7646, 0.4683]], "relaxed_in": "r²SCAN", "starting_structure": "a calculated one from the Materials Project"}, "ground_state": {"method": "r²SCAN", "program": "our DFT code", "energy_above_hull_meV_per_atom": 0, "magnetic_order": "none"}, "notes_on_the_results": {"notes": ["Charges from +1 to −1 were calculated, in a supercell of 64 atoms whose images lie 10.8 Å apart. There, at one mean-value k-point, away from Γ, VASP relaxed 38 defect structures with PBEsol, and then, with r²SCAN, the best at each charge that the defect held. A relaxation stops, often at its first step in the second functional, once it is predicted to gain under 4 meV more in the first or 8 meV in the second, and that gain is counted. One that runs out of steps may have up to 50 meV left. The size correction (after Kumagai and Oba) uses a static permittivity of 19 to 45 by axis. Each of three sites of Lu had its own search through the charges. The numbers here are for the site Lu1, on which the defect costs least in r²SCAN, to within 0.05 eV, at a charge of 0. Of the four sites that Lu has, only three were calculated.", "Aligned by the mean electrostatic potential, HSE06's valence-band top lies 0.93 eV below r²SCAN's, and its conduction-band bottom 0.14 eV above r²SCAN's, whose gap is 3.92 eV with the supercell's settings. Unless it is said below, a deep level stays put while those edges move, so its depth changes by that edge's shift.", "With r²SCAN, VASP also ran the states that are stable or nearly so in a larger supercell, of 176 atoms whose images lie 15.0 Å apart, but not every run there finished and came to rest. So they all keep the first cell's energies.", "It isn't known whether the defect can turn negative.", "At a charge of +1, it has 6 O at 2.07 to 2.17 Å, where Lu had 6 O at 2.17 to 2.25 Å. At a charge of 0 the defect has the localised electron. 30% of its orbital is on one Ba, with 25% on another Ba nearby. The first Ba's 9 bonds to O, of 2.70 to 3.41 Å, change by between −0.04 and +0.14 Å.", "The following capture's numbers are only for information, and aren't settled, since the energy of one of its two charges isn't. At a charge of 0 the defect can capture a hole from the valence-band top, which frees 4.42 eV. The atoms then move, by 3.0 amu^½ Å in mass-weighted distance, and give 0.93 eV to phonons, so the emission peaks at 3.49 eV. Of that relaxation, 0.36 eV is the correction for the cell's size, mostly for the ions' polarisation beyond it. The motion and its forces are only those within the cell. By the forces that set off that motion, the phonons' mean energy is 45 meV, and so the Huang–Rhys factor is 21. That makes the band 0.48 eV wide at half its height in the cold, and 0.58 eV at 300 K. The two states' parabolas cross 3.3 eV up, which is the classical barrier to capture without light. Any error in HSE06's gap passes into these energies.", "Where Zr has a partly filled d or f shell, its levels are less sure, since r²SCAN misplaces such a shell. At a charge of −1 the extra electrons spread widely from each of the search's usual starting structures that settled in PBEsol, whose conduction band lies too low. So four distorted starting structures were relaxed again at a k-point where that band lies 0.06 eV higher. None gave a settled structure with those electrons localised in the gap. A DX centre isn't ruled out.", "The levels on the other sites are only for information, and are from r²SCAN's energies, counted from HSE06's valence-band top. On Lu4 it costs 0.04 eV more in mid-gap, and has (+1/0) at 4.43 eV. On Lu2 it costs 0.15 eV more in mid-gap, and has (+1/0) at 4.25 eV; (0/−1) unsettled at 4.91 eV.", "At a charge of 0 the electron is loosely trapped. In our tests such ones came out up to 1.1 eV deeper than in HSE06, so that charge's energy and levels aren't settled.", "These numbers aren't settled, and are only for information. With the Fermi level at the valence-band top, the formation energy came out at 0.74 eV at a charge of 0. A localised carrier's energy is from an orbital of the distorted cell without it, and moves with its band edge from r²SCAN to HSE06. Counted from the valence-band top, the runs put the level (+1/0) at 4.42 eV.", "O₂ is taken as no richer than at 1000 K and 1 bar, and all else is at 0 K. With the Fermi level less than 3.68 eV above the valence-band top its energy is below zero, so it would form until it had pushed the Fermi level back."]}, "run_times": {"this_property": ["Our DFT code, r²SCAN single point (16 atoms, 49 k-points): 20 s on 4 vCPUs (Intel Xeon Platinum 8124M).", "Our DFT code, HSE06 single point with band energies (16 atoms, 25 k-points, bands at 5 k-points): 68 s on 16 vCPUs (AMD EPYC).", "Our DFT code, r²SCAN single point with band energies (16 atoms, 81 k-points, bands at 4 k-points): 38 s on 4 vCPUs (Intel Xeon Platinum 8175M).", "Our DFT code, r²SCAN DFPT Γ-point phonons, permittivity and Born charges with their ground state (16 atoms, 49 k-points, further k-points of its own for the field's response): 44 s on 16 vCPUs (AMD EPYC).", "pydefect, finite-size charge corrections, 53 runs: 2 to 4 s each on 4 vCPUs, summing to 2.3 min.", "Its runs, timed or not, include those on the perfect crystal, and any on an element, but not those behind its hull of competing phases."]}}